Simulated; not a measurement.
{"material": "amorphous La₆₂Al₃₈ oxynitride with 14% N", "family": "amorphous high-κ oxides", "design": {"base": "La", "second": "Al", "second_percent": 38, "third": null, "third_percent": 0, "fourth": null, "fourth_percent": 0, "nitrogen": 14}, "nominal_atomic_percent": {"Al": 15.82, "La": 25.81, "N": 8.17, "O": 50.19}, "method": "One cell of this glass, which learned potentials quenched from the melt and DFT then relaxed. One cell's values scatter about the glass's. Springs kept the hot anions from pairing. So fast a quench leaves more disorder than a real glass has, and the composition may really crystallise or unmix. VASP then calculated the cells in r²SCAN+rVV10 at one k-point, without spin. A cell counts as relaxed if no force is over 0.15 eV/Å. A learned potential proposes how the ions follow a strain or a field, and directions in which it slides are pinned. That can leave one cell's modulus a fifth too high. The moduli are Voigt's averages, an upper bound. Neighbours are counted within 1.32 times the cation's usual distance to its three nearest anions, and their means are over the cations. The mean bond length averages each kind of bond's median. The formation energy is from the elements' crystals and molecules, whose runs had their own cutoff and k-meshes, with no correction. The electrons' responses are plain r²SCAN's. The spectrum is of independent electrons on a finer mesh, with the empty bands raised by HSE06's shift. Tauc's line is fitted where α is 30,000 to 200,000 per cm, and no gap is given where it ends well below the cells' lowest transitions. The index is at 633 nm, from ε∞ in a finite field, with that spectrum's dispersion.", "check_against_measurements": {"summary": "Against measurements on dense films and bulk glasses of oxides and oxynitrides, this method's mean error, and its root-mean-square error in a change, were: density 1% low and 5% (45 cases); Young's modulus 18% low and 21% (29 cases); index 1% high and 3% (34 cases); dielectric constant κ 3% low and 37% (76 cases); Tauc gap 13% low and 23% (31 cases, and 1 with no value). Over amorphous materials of all sorts, they were 1% high and 2% for 50 bond lengths, and 1% high and 13% for 53 coordination numbers. No formation energy or thermal conductivity was compared.", "properties": {"density": {"bar": "met", "least_change_taken_as_resolved": "12%"}, "Young's modulus": {"bar": "missed, with an error in a change of 21% (23% among films), against a bar of 11% and 64% for predicting no change", "least_change_taken_as_resolved": "26%"}, "refractive index": {"bar": "missed, with an error in a change of 4.1% among films, against a bar of 3.5% and 19% for predicting no change", "least_change_taken_as_resolved": "7%"}, "dielectric constant κ": {"bar": "missed, with an error in a change of 37% (45% among films), against a bar of 15% and 90% for predicting no change", "least_change_taken_as_resolved": "57%"}, "Tauc gap": {"bar": "missed, with an error in a change of 23%, against a bar of 9% and 39% for predicting no change", "least_change_taken_as_resolved": "26%"}, "mean bond length": {"bar": "missed, with an error in a change of 2.7% among films, against a bar of 2% and 22% for predicting no change", "least_change_taken_as_resolved": "4%"}, "mean coordination number": {"bar": "missed, with an error in a change of 13% (15% among films), against a bar of 10% and 69% for predicting no change", "least_change_taken_as_resolved": "17%"}}}, "known_limit": "In the comparison with measurements, five of nine films with much La or Zr had a calculated κ of 1.6 to 1.8 times the measured one, though two of LaLuO₃ had a third too little. So a rise in κ that comes from adding either may not be real.", "atoms_in_the_cell": {"Al": 15, "La": 25, "N": 8, "O": 48}, "density_g_per_cm3": 5.297, "youngs_modulus_gpa": 88.093, "mean_coordination": 5.55, "mean_bond_length_angstrom": 2.319, "formation_energy_ev_per_atom": -3.224, "bulk_modulus_gpa": 88.717, "shear_modulus_gpa": 33.006, "failures": [], "structure_from_the_learned_potential": {"cubic_cell_side_angstrom": 11.429, "positions_angstrom": {"Al": [[8.591, 1.636, 8.006], [5.035, 6.055, 1.733], [10.347, 6.631, 9.541], [2.495, 10.765, 7.955], [2.769, 1.048, 2.507], [5.2, 4.498, 10.462], [10.105, 3.626, 10.33], [5.488, 3.112, 1.744], [8.186, 1.259, 3.083], [9.844, 3.815, 3.977], [9.67, 7.406, 6.474], [4.011, 7.463, 10.94], [2.433, 7.263, 2.147], [6.827, 8.311, 7.059], [1.848, 7.75, 8.619]], "La": [[7.345, 7.183, 3.758], [4.393, 5.717, 7.718], [4.952, 9.662, 1.62], [1.872, 5.086, 10.893], [7.562, 0.981, 0.017], [0.629, 5.288, 6.561], [0.633, 9.146, 5.438], [0.178, 1.42, 5.286], [5.669, 10.35, 9.08], [3.616, 1.638, 11.008], [9.404, 10.047, 9.085], [11.133, 1.799, 1.347], [0.334, 1.435, 8.917], [9.39, 9.6, 1.655], [3.72, 7.389, 5.004], [8.75, 10.672, 5.407], [7.409, 7.595, 10.895], [7.922, 4.791, 7.767], [6.519, 3.061, 4.938], [5.021, 10.956, 5.146], [3.364, 2.48, 7.305], [10.95, 6.648, 2.852], [1.223, 9.835, 0.007], [2.364, 3.987, 3.446], [8.296, 4.569, 1.398]], "N": [[9.122, 0.464, 1.791], [1.343, 1.881, 3.326], [2.718, 0.848, 8.987], [0.442, 3.207, 10.643], [10.852, 6.964, 5.194], [3.799, 2.583, 2.025], [3.067, 8.339, 0.828], [4.371, 5.725, 0.088]], "O": [[1.136, 2.856, 7.174], [2.007, 0.46, 0.938], [5.958, 4.711, 2.405], [9.77, 8.089, 10.247], [11.352, 3.992, 4.838], [7.013, 2.345, 2.275], [7.929, 7.213, 6.231], [5.253, 7.589, 6.879], [6.116, 7.446, 1.639], [6.343, 5.315, 9.386], [6.007, 4.725, 6.458], [7.818, 9.879, 11.297], [10.881, 11.242, 10.557], [5.235, 8.761, 3.989], [7.343, 8.561, 8.724], [8.815, 6.855, 1.804], [9.307, 2.137, 4.173], [3.21, 7.019, 9.435], [7.677, 2.586, 6.88], [3.801, 11.156, 3.065], [3.865, 3.834, 9.43], [2.947, 4.901, 5.776], [1.835, 7.913, 3.688], [9.126, 2.806, 0.105], [8.43, 9.082, 3.693], [4.077, 10.355, 7.325], [7.677, 0.539, 9.07], [0.672, 6.639, 9.419], [0.05, 8.621, 1.556], [10.86, 10.752, 4.488], [4.637, 1.84, 5.568], [10.362, 4.095, 2.299], [1.486, 5.784, 1.709], [5.284, 8.603, 10.592], [9.569, 5.316, 10.431], [6.802, 9.998, 6.569], [9.919, 6.257, 7.847], [1.428, 11.198, 6.618], [9.999, 9.075, 6.939], [5.261, 0.064, 11.237], [7.083, 0.55, 4.286], [3.775, 6.277, 2.934], [8.38, 4.787, 4.053], [9.482, 2.978, 8.798], [5.852, 3.148, 11.401], [1.71, 9.455, 8.946], [2.017, 7.384, 6.92], [9.861, 0.597, 7.375]]}}, "structure_relaxed_by_dft": {"cubic_cell_side_angstrom": 11.425, "positions_angstrom": {"Al": [[8.601, 1.649, 7.992], [5.025, 6.049, 1.742], [10.335, 6.628, 9.531], [2.5, 10.762, 7.953], [2.782, 1.052, 2.507], [5.208, 4.502, 10.451], [10.097, 3.633, 10.321], [5.49, 3.119, 1.747], [8.18, 1.26, 3.086], [9.84, 3.812, 3.974], [9.658, 7.401, 6.473], [4.005, 7.452, 10.938], [2.419, 7.268, 2.155], [6.828, 8.305, 7.053], [1.845, 7.739, 8.616]], "La": [[7.33, 7.15, 3.768], [4.373, 5.721, 7.705], [4.961, 9.66, 1.6], [1.862, 5.082, 10.901], [7.558, 0.977, 0.013], [0.628, 5.289, 6.571], [0.634, 9.141, 5.461], [0.186, 1.421, 5.283], [5.674, 10.341, 9.072], [3.609, 1.662, 11.003], [9.371, 10.045, 9.079], [11.114, 1.779, 1.349], [0.332, 1.439, 8.932], [9.375, 9.577, 1.633], [3.716, 7.403, 5.005], [8.761, 10.663, 5.404], [7.394, 7.569, 10.875], [7.911, 4.797, 7.749], [6.522, 3.07, 4.926], [5.045, 10.964, 5.133], [3.36, 2.466, 7.298], [10.929, 6.652, 2.878], [1.232, 9.825, 0.005], [2.354, 3.991, 3.46], [8.297, 4.567, 1.383]], "N": [[9.108, 0.445, 1.796], [1.358, 1.883, 3.332], [2.705, 0.843, 9.003], [0.445, 3.203, 10.656], [10.865, 6.961, 5.212], [3.795, 2.591, 2.024], [3.07, 8.332, 0.831], [4.377, 5.718, 0.091]], "O": [[1.133, 2.853, 7.176], [2.022, 0.455, 0.936], [5.961, 4.715, 2.419], [9.771, 8.095, 10.244], [11.351, 4.005, 4.828], [7.01, 2.348, 2.287], [7.92, 7.204, 6.218], [5.25, 7.598, 6.891], [6.106, 7.44, 1.631], [6.353, 5.337, 9.39], [5.996, 4.73, 6.448], [7.773, 9.88, 11.294], [10.859, 11.239, 10.587], [5.241, 8.761, 4.002], [7.347, 8.541, 8.72], [8.805, 6.834, 1.78], [9.314, 2.135, 4.164], [3.192, 7.0, 9.443], [7.688, 2.6, 6.865], [3.818, 11.154, 3.059], [3.88, 3.83, 9.419], [2.929, 4.893, 5.782], [1.818, 7.906, 3.698], [9.117, 2.798, 0.084], [8.48, 9.018, 3.708], [4.084, 10.377, 7.314], [7.675, 0.56, 9.061], [0.664, 6.606, 9.375], [0.05, 8.619, 1.535], [10.869, 10.752, 4.494], [4.642, 1.853, 5.56], [10.349, 4.092, 2.293], [1.466, 5.792, 1.719], [5.269, 8.591, 10.564], [9.553, 5.319, 10.426], [6.823, 9.996, 6.577], [9.894, 6.255, 7.842], [1.456, 11.196, 6.598], [9.99, 9.068, 6.947], [5.248, 0.07, 11.215], [7.084, 0.55, 4.291], [3.767, 6.281, 2.939], [8.391, 4.804, 4.069], [9.498, 2.985, 8.784], [5.863, 3.158, 11.404], [1.699, 9.446, 8.932], [2.032, 7.383, 6.917], [9.864, 0.592, 7.374]]}}, "run_times": ["melt and quench on the learned potential PET-MAD-S 1.6 (with VASP's single points, to correct its pressure), 6 runs (96 to 103 atoms): 6,187 to 7,664 s each on 4 vCPUs (AMD EPYC).", "r²SCAN+rVV10 relaxation in VASP, 6 runs (96 to 103 atoms): 611 to 2,193 s each on 16 vCPUs (AMD EPYC, Intel Xeon).", "r²SCAN response to a field in VASP, 4 runs (101 to 103 atoms): 2,767 to 4,027 s each on 16 vCPUs (AMD EPYC).", "r²SCAN+rVV10 force constants in VASP, 4 runs (101 to 103 atoms): 968 to 1,202 s each on 16 vCPUs (AMD EPYC).", "r²SCAN+rVV10 elastic constants in VASP, with no result: 1,428 s on 16 vCPUs (AMD EPYC).", "HSE06 levels in VASP, 4 runs (101 to 103 atoms): 322 to 418 s each on 16 vCPUs (AMD EPYC, Intel Xeon).", "r²SCAN optical spectrum in VASP, 4 runs (101 to 103 atoms): 1,152 to 1,292 s each on 16 vCPUs (AMD EPYC).", "r²SCAN+rVV10 elastic constants in VASP, 5 runs (96 to 103 atoms): 1,588 to 3,467 s each on 16 vCPUs (AMD EPYC)."]}